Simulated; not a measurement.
{"formula": "Cu3SbS4", "space_group": "Pmn2_1", "property": "point defect", "of": {"defect": "Si on Sb's site"}, "method": {"name": "HSE06 supercell at one k-point, with the atoms held where r²SCAN left them after a search in PBEsol, and corrected for its size", "program": "VASP 6.6.1, with our DFT code for the band gap and the permittivities, our DFT code for the step to the valence-band top, and pydefect 0.10.1 for the correction", "known_error": "Only two deep acceptors' levels were checked, which were 0.06 and 0.13 eV deeper than measured; those tests had no host whose gap r²SCAN closes. Any check of this hybrid's levels against measurement, here or in the notes, used r²SCAN's step from the supercell's highest filled level to the valence-band top. None was repeated with the hybrid's own step, which is used here. That step is calculated in our DFT code, and is taken to be the same in VASP."}, "notes": ["Charges from +1 to −1 were calculated, in a supercell of 64 atoms whose images lie 11.8 Å apart. There, at one mean-value k-point, away from Γ, VASP relaxed eight defect structures with PBEsol, and then, with r²SCAN, the best at each charge that the defect held. A relaxation stops, often at its first step in the second functional, once it is predicted to gain under 4 meV more in the first or 8 meV in the second, and that gain is counted. One that runs out of steps may have up to 50 meV left. The size correction (after Kumagai and Oba) uses a static permittivity of 19 to 26 by axis, from our DFT code's perturbation theory with r²SCAN. That functional gives this crystal next to no gap, so the permittivity is a rough one, from a coarse k-mesh that avoids the points of high symmetry.", "Only the nearest neighbours are listed, so longer bonds may be left out.", "The values leave out spin–orbit coupling.", "The remaining notes are on the crystal's structure and ground state.", "A real form can lie above another if it is made at high pressure or temperature. DFT can also misrank two forms, as r²SCAN puts rutile above anatase, and hcp Co above bcc.", "r²SCAN puts Cu's and Ag's filled d levels too high, so such a compound's gap is typically 0.6 to 1.1 eV too narrow, and can close."], "caution": "Some of these results are doubtful; see the notes after them.", "values": {"host_band_gap_eV": 0.47, "stable_charges": [0, -1], "further_charges_may_be_stable": true, "transition_levels": [{"charges": "0/-1", "above_valence_band_eV": null, "below_conduction_band_eV": null}]}, "structure": {"cell": {"a": 7.551, "b": 6.544, "c": 6.266}, "sites": [["Cu", "2a", 0, 0.1664, 0], ["Cu", "4b", 0.2514, 0.3316, 0.499], ["Sb", "2a", 0, 0.8333, 0.5026], ["S", "2a", 0, 0.1802, 0.6356], ["S", "2a", 0, 0.8324, 0.1145], ["S", "4b", 0.2388, 0.3428, 0.1352]], "relaxed_in": "r²SCAN", "starting_structure": "a calculated one from the Materials Project"}, "ground_state": {"method": "r²SCAN", "program": "our DFT code", "energy_above_hull_meV_per_atom": 21, "magnetic_order": "none"}, "notes_on_the_results": {"notes": ["VASP then ran HSE06 on two of the defect's structures and on the perfect cell, with the atoms held. Those are the states that were stable in r²SCAN or might become so, and the hybrid hasn't tested any other charge. The valence-band top is the perfect cell's highest level, moved by HSE06's own step from its k-point to the true top, and the gap of 0.5 eV is HSE06's by our DFT code. The step from the perfect cell's highest filled level to the valence-band top is 0.22 eV, by two HSE06 runs in our DFT code on r²SCAN's structures: the perfect supercell at its one k-point, and the crystal's own cell on a k-mesh. Having only one k-point shifts that level, usually downwards through the exact exchange, and counting the step from it cancels that error.", "As the Fermi level rises through the gap, the defect's charge goes from 0 to −1. (0/−1) isn't settled: at a charge of 0, not every starting structure settled in the search for a distortion that traps its hole. It isn't known whether the defect can turn positive.", "Counting from the valence-band top, the study from r²SCAN's energies, in the same gap, has (0/−1) not settled.", "At a charge of −1, it has 4 S at 2.16 Å, where Sb had 4 S at 2.43 Å.", "In HSE06 some of the charge is in a band at a charge of 0, so that state is left out.", "These further numbers aren't settled. A state at a charge of 0 isn't counted, since some of the charge is in a band. If it is counted, then by HSE06's own states, at 0 and −1, (0/−1) lies 0.02 eV above the valence-band top. The energy of so spread a hole depends on the cell. At its one k-point, the perfect crystal's highest filled level lies 0.22 eV below the valence-band top, and the hole gains up to 0.11 eV by exchange with itself.", "The remaining notes are on the crystal's structure and ground state.", "Another structure of this formula, a measured one (COD 9011133) in space group I-42m, lies 7 meV per atom below the crystal."]}, "run_times": {"this_property": ["Our DFT code, r²SCAN single point (16 atoms, 36 k-points): 13 s on 4 vCPUs (AMD EPYC).", "Our DFT code, HSE06 single point with band energies, 2 runs (16 atoms, 54 k-points, bands at 4 k-points): 3.1 to 3.6 min each on 16 vCPUs (AMD EPYC).", "Our DFT code, HSE06 single point (16 atoms, 54 k-points): 1.7 min on 16 vCPUs (AMD EPYC).", "Our DFT code, r²SCAN single point with band energies (16 atoms, 64 k-points, bands at 4 k-points): 17 s on 4 vCPUs (AMD EPYC).", "Our DFT code, r²SCAN DFPT permittivity and Born charges with their ground state (16 atoms, 36 k-points): 4.6 min on 16 vCPUs (AMD EPYC).", "Our DFT code, r²SCAN DFPT Γ-point phonons with their ground state (16 atoms, 36 k-points): 47 min on 16 vCPUs (AMD EPYC).", "pydefect, finite-size charge corrections, 9 runs: 2 to 3 s each on 4 vCPUs (AMD EPYC), summing to 22 s.", "Our DFT code, HSE06 single point of the perfect supercell for the step to the valence-band top (64 atoms, 1 k-point): 12 s on 16 vCPUs (Intel Xeon).", "Our DFT code, HSE06 single point with band edges for the step to the valence-band top (16 atoms, 64 k-points): 19 s on 16 vCPUs (Intel Xeon).", "Its runs, timed or not, include those on the perfect crystal, and the semilocal search for the defect's structures."]}}